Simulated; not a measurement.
{"formula": "Sc4SbTe4", "space_group": "C2/m", "property": "surface energy and work function", "of": {"face": "(1 0 1)", "termination": "Sc4SbTe4, with Sc4SbTe4 at 2.90 Å beneath it as cut"}, "method": {"name": "r²SCAN+rVV10 on a slab", "program": "dft", "known_error": "In our r²SCAN tests, work functions were 0.2 eV too low on average and up to 0.7 (37 faces of 16 crystals), and five elements' mean surface energies within 21% of measurement; compounds' are untested."}, "notes": ["The surface stress is rough: in our test on one face of a metal, it went from 0.8 to 1.9 N/m with the mesh and the thickness.", "The cut breaks 7.0 Sc–Te (2.89 to 2.94 Å) and 2.3 Sc–Sb (2.92 Å) bonds per nm², for the two new faces together.", "The slab is bare and stoichiometric. A learned potential (PET-OMat) chose its cut and starting positions, from which r²SCAN+rVV10 relaxed it. A reconstruction may have been missed, and no other thickness was tried.", "The values leave out spin–orbit coupling."], "structure": {"cell": {"a": 13.722, "b": 4.116, "c": 10.125, "beta": 120}, "sites": [["Sc", "4i", 0.1982, 0, 0.3042], ["Sc", "4i", 0.4022, 0, 0.0987], ["Sb", "2a", 0, 0, 0], ["Te", "4i", 0.1978, 0, 0.7967], ["Te", "4i", 0.4015, 0, 0.5982]], "relaxed_in": "r²SCAN+rVV10", "starting_structure": "a calculated one from the Alexandria database", "slab": {"atoms": 36, "thickness_A": 11.6, "surface_cell": {"a": 4.12, "b": 20.73, "gamma": 90.0}}}, "values": {"surface_energy_J_per_m2": 0.57, "work_function_eV": 4.06, "tensile_surface_stress_averaged_over_directions_N_per_m": 0.8, "outer_atoms_move_out_from_slab_middle_A": {"Te": {"least": 0.07, "greatest": 0.51}, "Sc": {"least": -0.28, "greatest": -0.16}, "Sb": 0.17}}, "ground_state": {"method": "r²SCAN+rVV10", "program": "dft", "energy_above_hull_meV_per_atom": 6, "magnetic_order": "none"}, "run_times": {"this_property": ["The learned potential PET-OMat, first guess at the structure, which DFT may not use (9 atoms): 10 s on 4 vCPUs (AMD EPYC).", "The learned potential PET-OMat, screening and relaxations of candidate slabs, 3 runs (at most 112 atoms): from 36 s (1 face) to 3.0 min (18 faces) on 16 vCPUs (AMD EPYC), summing to 4.2 min.", "r²SCAN+rVV10 relaxation in a fixed cell, 3 runs (cell with vacuum): from 20 s (18 atoms, 81 k-points, 4 steps) to 65 s (36 atoms, 16 k-points, 5 steps) on 16 vCPUs (AMD EPYC), summing to 2.2 min.", "r²SCAN+rVV10 single point, 4 runs: from 24 s (9 atoms, 828 k-points) to 54 s (36 atoms, 36 k-points, cell with vacuum) on 16 vCPUs (AMD EPYC), summing to 2.5 min.", "r²SCAN+rVV10 single point, 2 runs: 2.8 min (36 atoms, 42 k-points, cell with vacuum) and 3.6 min (9 atoms, 966 k-points) on 4 vCPUs (Intel Xeon 6975P-C).", "Together these used 2.8 vCPU-hours.", "These runs were for 3 cuts of its faces together."]}}